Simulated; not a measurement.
{"formula": "SrMn5As3", "space_group": "Cmcm", "property": "relaxed structure and formation energy", "method": {"name": "r²SCAN", "program": "dft", "known_error": "On magnetic metals in our tests, it missed measured formation enthalpies by 0.08 eV per atom and volumes by 2% on average. Its competing phases and elements may have used any of our builds. Put on one zero, their energies agreed within 0.13 meV per atom in nine of ten, but about one magnetic run in fifty ended in another state."}, "notes": ["A learned potential took the relaxation's first steps, and DFT finished it. No distortion of lower symmetry was looked for, except any that an order of spins or orbitals brings, so the crystal may be unstable against one.", "The hull is built from a list of measured and predicted phases of these elements, in the same method. Most of those were relaxed by a learned potential and then loosely by DFT, which in a few left the potential's cell as it was.", "In our tests the cohesive energies of 22 transition metals missed by 0.4 eV per atom on average, and a compound carries its elements' errors in proportion.", "The states at the Fermi level are averaged over about 0.1 eV.", "A label such as Mn1 counts that element's sites, in the structure's order.", "Our list of phases has no other structure of this formula, so none was compared.", "r²SCAN can give a metal moments that are too large, or that the real one lacks, and can choose the wrong order.", "r²SCAN's large moments on Mn made several metals' volumes over 5% too large in our tests."], "structure": {"cell": {"a": 4.049, "b": 13.157, "c": 12.271}, "sites": [["Sr", "4c", 0, 0.1605, 0.25], ["Mn", "4a", 0, 0, 0], ["Mn", "8f", 0, 0.1923, 0.556], ["Mn", "8f", 0, 0.4429, 0.1418], ["As", "4c", 0, 0.8795, 0.25], ["As", "8f", 0, 0.3782, 0.5533]], "relaxed_in": "r²SCAN", "before_relaxation": {"source": "a guess, made by putting other elements into another crystal's structure, and relaxing or resizing it with learned potentials", "space_group": "Cmcm", "cell": {"a": 3.93, "b": 13.303, "c": 12.725}, "sites": [["Sr", "4c", 0, 0.1683, 0.25], ["Mn", "4a", 0, 0, 0], ["Mn", "8f", 0, 0.1946, 0.5573], ["Mn", "8f", 0, 0.4377, 0.139], ["As", "4c", 0, 0.8781, 0.25], ["As", "8f", 0, 0.3828, 0.5589]]}}, "values": {"formation_energy_eV_per_atom": -0.541, "energy_above_hull_meV_per_atom": 97, "cohesive_energy_eV_per_atom": 3.49, "band_gap_eV": 0.0, "states_at_fermi_level_per_eV_per_atom": 0.49, "unenhanced_sommerfeld_coefficient_mJ_per_K2_per_mol_of_atoms": 1.14, "density_g_per_cm3": 5.97, "volume_Å3_per_atom": 18.16, "magnetic_order": "antiferromagnetic", "kind_of_order_is_decided_in_this_method": true, "net_moment_μB_per_formula_unit": 0.0, "dimensions_of_bonding": 3, "is_polar": false, "nearest_neighbours_Å": {"Mn–As": 2.45, "Mn–Mn": 2.62, "Sr–As": 3.19}, "neighbours": {"Sr": "7 As (4 at 3.19, 2 at 3.52 and 1 at 3.70 Å) and 12 Mn at 3.68 to 3.78 Å", "Mn1": "6 Mn (2 at 2.62 and 4 at 2.77 Å) and 4 As at 2.66 Å [2 more As at 3.45 Å]", "Mn2": "4 As (1 at 2.45, 1 at 2.56 and 2 at 2.60 Å) and 5 Mn (1 at 2.62, 2 at 2.88 and 2 at 2.89 Å) [MnAs₄ tetrahedron, angles 102 to 112°]", "Mn3": "4 As (1 at 2.54, 2 at 2.56 and 1 at 2.59 Å) and 5 Mn (1 at 2.65, 2 at 2.77 and 2 at 2.89 Å)", "As1": "6 Mn at 2.56 Å and 3 Sr (2 at 3.52 and 1 at 3.70 Å)", "As2": "7 Mn at 2.45 to 2.66 Å and 2 Sr at 3.19 Å"}, "lowest_mixture_of_other_formulas": [{"formula": "SrMn2As2", "space_group": "P-3m1", "share_of_atoms": 0.556, "formation_energy_eV_per_atom": -0.929, "structure_is_from": "the Materials Project"}, {"formula": "Mn3As", "space_group": "Cmcm", "share_of_atoms": 0.444, "formation_energy_eV_per_atom": -0.275, "structure_is_from": "the Materials Project"}], "energy_above_that_mixture_meV_per_atom": 97}, "notes_on_the_results": {"notes": ["Through its 7 As, Sr shares faces with 2 Sr, edges with 14 Mn, and corners with 4 Sr and 18 Mn. Through its 4 As, Mn1 shares edges with 2 Sr and 8 Mn, and corners with 4 Sr and 8 Mn (Mn–As–Mn 127 to 133°). Through its 4 As, Mn2 shares edges with 3 Sr and 5 Mn, and corners with 3 Sr and 13 Mn (Mn–As–Mn 102 to 154°). Through its 4 As, Mn3 shares edges with 3 Sr and 6 Mn, and corners with 4 Sr and 10 Mn (Mn–As–Mn 104 to 154°).", "The formation energy is relative to fcc Sr (ferromagnetic in r²SCAN, unlike the real metal; the moments lower that metal by about 8 meV per Sr atom), antiferromagnetic δ-Mn (lower in r²SCAN than its usual form) and black As (not its usual form)."]}, "run_times": {"relaxation_and_ground_state": ["The learned potential PET-OMat, first guess at the structure, which DFT may not use (18 atoms): 8 s on 4 vCPUs (Intel Xeon).", "r²SCAN single point (18 atoms, 40 k-points, spin-polarised): 42 s on 4 vCPUs (Intel Xeon).", "r²SCAN single point, 92 runs (spin-polarised): from 21 s to 85 s (both of those: 18 atoms, 180 k-points, light settings) on 16 vCPUs (Intel Xeon), summing to 74 min.", "r²SCAN relaxation, 7 runs (spin-polarised): from 41 s (18 atoms, 180 k-points, 2 steps) to 4.8 min (18 atoms, 180 k-points, 7 steps) on 16 vCPUs (Intel Xeon), summing to 17 min.", "r²SCAN single point with band energies (36 atoms, 144 k-points, bands at 94 k-points, spin-polarised): 3.0 min on 16 vCPUs (Intel Xeon).", "Together these used 25 vCPU-hours."]}}